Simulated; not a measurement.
{"formula": "KAs4O6Br", "space_group": "P6/mmm", "property": "Bader charges", "method": {"name": "r²SCAN+rVV10, with Bader's analysis of the density", "program": "our DFT code", "known_error": "In our tests on over 100 crystals, our DFT code's and VASP's mean charges of an element differed by 0.01 e in the median, and by about 0.3 e at most, in perchlorates, where our DFT code's match a calculation with all the electrons."}, "notes": ["A Bader charge is not an oxidation state: in a salt it's usually smaller, and in an alloy it also counts how the atoms share the space.", "Our own script averages the atoms' charges, and gives any maximum of the density on a bond between two like atoms of a non-metal or metalloid to those atoms.", "The remaining notes are on the crystal's structure and ground state.", "The gap in r²SCAN+rVV10 is typically 20 to 30% too narrow, by our tests."], "structure": {"cell": {"a": 5.252, "c": 8.805}, "sites": [["K", "1a", 0, 0, 0], ["As", "4h", "1/3", "2/3", 0.2908], ["O", "6i", 0.5, 0, 0.1799], ["Br", "1b", 0, 0, 0.5]], "relaxed_in": "r²SCAN+rVV10", "starting_structure": "a measured one from the Crystallography Open Database"}, "values": {"mean_charges_e": {"K": 0.91, "As": 1.75, "O": -1.2, "Br": -0.7}, "mean_basin_volumes_Å3": {"K": 20.6, "As": 15.6, "O": 15.3, "Br": 35.8}}, "ground_state": {"method": "r²SCAN+rVV10", "program": "our DFT code", "energy_above_hull_meV_per_atom": 0, "magnetic_order": "none"}, "run_times": {"this_property": ["Our DFT code, r²SCAN+rVV10 single point with Bader charges (12 atoms, 245 k-points): 19 s on 4 vCPUs (AMD EPYC)."]}}